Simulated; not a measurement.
{"property": "hyperfine couplings of a paramagnetic defect, as ESR and ENDOR would see them", "host": "monoclinic ZrO₂", "formula": "ZrO2", "defect": "Re on a site of Zr", "symbol": "Re_Zr", "charge": 1, "spin_S": "1", "method": "Every coupling is calculated by DFT, and not measured, in the plane-wave PAW program VASP 6.6.1 (a patched build), with the tensors as in Szász, Hornos, Marsman and Gali (Phys. Rev. B 88, 075202). Each is under its method's name: the screened hybrid HSE06; DD-PBE0, an unscreened hybrid with a share of 1/ε∞ = 0.206 of exact exchange (with ε∞ from r²SCAN in our DFT code); the meta-GGA r²SCAN; or the GGA PBEsol. With less exact exchange a trapped carrier tends to spread further. The cell has 144 sites, on r²SCAN's lattice from our DFT code, with the Γ point alone, a cutoff of 400 eV and the PAW files O, Re_pv and Zr_sv_GW. The starting structure and the spin came from an earlier search over sites, shapes and spins, in r²SCAN and HSE06 in our DFT code. HSE06 relaxed it at that spin, aiming at forces under 0.05 eV/Å. Each method was then made self-consistent at that one structure and spin, from HSE06's orbitals. The contact term includes VASP's perturbative term for the core's polarisation at O and Re, which VASP finds with a GGA's potential in every method. It leaves out the frozen core's polarisation at Zr. No quadrupole coupling is given for Re, as the field gradient there depends too much on the PAW file or on spin–orbit coupling. No zero-field splitting is given, since this method can't give one for spins on heavier atoms or on separate anions. The calculation is scalar-relativistic, with no spin–orbit coupling, and so has no g shift and no orbital term. It has no vibrations either. Nuclear spins, moments and abundances are from EasySpin's table, after Stone (IAEA INDC(NDS)-0658 and 0650).", "lab_check": "For transition-metal guests' own nuclei, the method missed its check against 28 measured couplings: HSE06's median error in a coupling's size was 39%, with 8 within 30%. DD-PBE0's was 39%, r²SCAN's 51% and PBEsol's 48%. Even the 16 d³ and d⁵ ions of V to Fe, which have little orbital moment, were all too small in size in HSE06, by 30 to 57%. The 5 d⁷ and d⁸ ions of Co, Ni and Cu, whose orbital term is left out, were all too large, by 15 to 216%. For nuclei other than transition-metal guests' own, the method passed its check against 73 measured couplings of 45 centres: HSE06's median error in a coupling's size was 7%, with 65 within 30%. DD-PBE0's was 7%, r²SCAN's 10% and PBEsol's 19%. HSE06's median error in 16 measured quadrupole couplings' sizes was 8%, and 58 of 71 centres had the point group of their source's model. Signs weren't checked, and many of the measured values were read from abstracts or from others' tables. Another 8 measured centres have no finished calculation.", "known_error": "In tests in HSE06 on a few centres, the largest coupling of the atom with the most spin changed by up to 7% in a cell twice as large (5 centres, in SiC, AlN, Si₃N₄ and HfO₂), by up to 3% with a higher cutoff and finer grids (9 centres), and by under 1% when relaxed further (10). In the first two of those tests, weaker couplings changed by up to 11% and 6%. All of those were at the Γ point. For five more centres in smaller cells of InGaZnO₄, In₂O₃ and ZnO, three of them at a mean-value point, the higher cutoff and finer grids changed none by over 4%. In narrower gaps the spin reaches further, and the errors are larger: for Se⁺ in Si, in PBEsol, 512 sites on a mesh changed the nearest Si's coupling by about 20%, and a weaker one by over a factor of two. Each PAW file was tested on a few small radicals or free ions, against all-electron X2C in PySCF in the same functional, with the coupling's operator by our own code. Each isotope below has VASP's error in a for the worst test with s-like spin, and for the worst with pure p or d spin, whose a comes from polarisation alone, where there was such a test. Those errors are percentages of the all-electron HSE06 value, and a positive one lies on the side away from zero. With p or d spin, much of r²SCAN's and PBEsol's difference from HSE06 in a is this error in the core's treatment, so b and the atoms' spins compare the functionals more fairly. The field gradients weren't tested in that way. Quadrupole couplings of B, Zn, Ga, Ge and In may be somewhat off. Searching 47 defects again, with three times the random moves, found a state that was over 0.1 eV lower at 5 of their 154 stable charges (3%), all in oxides.", "definitions": "Couplings are for H = S·A·I, with the state's whole spin S, and include the sign of the isotope's magnetic moment. The isotropic part a is the contact term. The axial part b is half of the dipolar principal value of largest size, so an axial tensor has a + 2b along its axis and a − b across it. At g = 2, 28.0 MHz splits a line by 1 mT. Vzz is the electric field gradient's principal value of largest size, and η is |Vxx − Vyy|/|Vzz|. In the methods other than HSE06, b and Vzz are from the principal values whose axes lie nearest to HSE06's. An atom's spin is the net spin, in electrons, of all the space that is nearer to it than to any other atom, so a vacancy's is shared among its neighbours. The parts by angular momentum are those within its PAW sphere, which misses much of a diffuse orbital and can take in some of a neighbour's. Places are in Å from the defect's middle. They and the axes are in the Cartesian frame of the primitive cell below. A small v is a vacancy.", "notes": ["Its relaxation ended with a force of 0.08 eV/Å.", "Spin lies in the d shell of Re. Except in high-spin d⁵ and octahedral d³, the missing orbital term can change its couplings by up to a factor of three, or even their sign.", "No a is given for Re. ", "Re's b may be too large, through its PAW file.", "A small a of Zr is rough, and wasn't used in finding the point group. The couplings were calculated with VASP's fine grid doubled. "], "structure_in_HSE06": {"in_words": "One Re lies on a 7-fold site of Zr, with 7 O at 1.95 to 2.14 Å.", "atoms_as_element_x_y_z_spin": ["Re 0.00 0.00 0.00 1.52", "O -1.61 1.08 -0.22 0.08", "O -1.19 -1.42 0.75 0.11", "O -0.76 -0.67 -1.74 0.04", "O 1.50 -1.09 -0.91 0.06", "O 0.60 1.43 1.39 0.06", "O 1.06 -0.97 1.57 0.02", "O 1.02 1.49 -1.15 0.04"]}, "spin_on_all_atoms_by_element": {"HSE06": {"O": 0.44, "Re": 1.52, "Zr": 0.04}, "DD-PBE0": {"O": 0.46, "Re": 1.5, "Zr": 0.04}, "r²SCAN": {"O": 0.48, "Re": 1.46, "Zr": 0.06}, "PBEsol": {"O": 0.55, "Re": 1.37, "Zr": 0.08}}, "isotopes": {"¹⁸⁷Re": {"I": "5/2", "γ/2π_MHz/T": 9.817, "Q_barn": 2.07, "natural_abundance_percent": 62.6, "tests_on_radicals": {"with pure d spin": {"all_electron_a_in_HSE06_MHz": -1908, "VASP's_error_percent": {"HSE06": -3, "r²SCAN": 2, "PBEsol": 18}}}}, "¹⁷O": {"I": "5/2", "γ/2π_MHz/T": -5.774, "Q_barn": -0.0256, "natural_abundance_percent": 0.038, "tests_on_radicals": {"with s-like spin": {"all_electron_a_in_HSE06_MHz": -275, "VASP's_error_percent": {"HSE06": 3, "r²SCAN": 15, "PBEsol": 6}}, "with pure p spin": {"all_electron_a_in_HSE06_MHz": -58.8, "VASP's_error_percent": {"HSE06": 5, "r²SCAN": 69, "PBEsol": 19}}, "VASP's_error_in_b_in_HSE06_percent": 2}}, "⁹¹Zr": {"I": "5/2", "γ/2π_MHz/T": -3.975, "Q_barn": -0.176, "natural_abundance_percent": 11.22, "tests_on_radicals": {"with pure d spin": {"all_electron_a_in_HSE06_MHz": 241, "VASP's_error_percent": {"HSE06": 16, "r²SCAN": 58}}, "with s-like spin": {"all_electron_a_in_HSE06_MHz": -255, "VASP's_error_percent": {"HSE06": -12, "r²SCAN": -9, "PBEsol": -10}}, "VASP's_error_in_b_in_HSE06_percent": 0}}}, "about_the_shells": "No symmetry was imposed on the runs. The approximate point group has those of the crystal's operations that keep the nearby atoms within 0.07 Å (0.2 Å in a flexible network, if its bonds match), and the main spins and their couplings within 15%, in HSE06 or on a mesh if one was run. Spins and tensors are averaged over it, since the supercell and its k-point often have less symmetry than the defect. Where they split like nuclei by more than that, the group found is too low. A shell is the nuclei of one element that lie about as far from the defect's middle and whose principal values match within about 5% of the largest, by symmetry or by chance. Its values are their mean, and its place, neighbours and axis are those of one of them. Only the defect's own atoms, those with the most spin and the most strongly coupled are given, and none that lies nearly as close to the defect's image in the next cell. The values are for one frozen structure, whose spin can be gathered on fewer atoms than ESR finds. A real centre that hops or tunnels between like distortions shows their average, and one on another of the host's sites may differ.", "approximate_point_group": "C1", "shells": [{"nucleus": "¹⁸⁷Re", "count": 1, "role": "the defect's own and the one with the most spin in HSE06", "place_Å": "0.00 0.00 0.00", "neighbours": "7 O at 1.95 to 2.14 Å", "spin_on_each_atom": {"HSE06": 1.519, "DD-PBE0": 1.499, "r²SCAN": 1.46, "PBEsol": 1.371}, "spin_in_its_sphere_in_HSE06": {"s": 0.016, "p": 0.022, "d": 1.538}, "axial_b_MHz": {"HSE06": 68.4, "DD-PBE0": 68.1, "r²SCAN": 60.9, "PBEsol": 64.9}}, {"nucleus": "¹⁷O", "count": 1, "place_Å": "-1.61 1.08 -0.22", "from_the_nearest_atom_with_the_most_spin_Å": 1.95, "neighbours": "1 Re at 1.95 Å and 2 Zr at 2.14 to 2.23 Å", "spin_on_each_atom": {"HSE06": 0.078, "DD-PBE0": 0.08, "r²SCAN": 0.082, "PBEsol": 0.089}, "spin_in_its_sphere_in_HSE06": {"s": 0.001, "p": 0.041}, "isotropic_a_MHz": {"HSE06": -3.94, "DD-PBE0": -3.81, "r²SCAN": -7.64, "PBEsol": -2.34}, "core's_part_of_a_in_HSE06_MHz": 3.71, "axial_b_MHz": {"HSE06": -4.5, "DD-PBE0": -4.51, "r²SCAN": -4.25, "PBEsol": -4.44}, "principal_values_in_HSE06_MHz": [-12.9, 3.0, -1.86], "axis_of_b_in_HSE06": "0.55 0.83 -0.08", "quadrupole_coupling_eQVzz/h_MHz": {"HSE06": -3.98, "DD-PBE0": -3.89, "r²SCAN": -3.73, "PBEsol": -3.42}, "η_in_HSE06": 0.51}, {"nucleus": "¹⁷O", "count": 1, "place_Å": "-1.19 -1.42 0.75", "from_the_nearest_atom_with_the_most_spin_Å": 2.0, "neighbours": "1 Re at 2.00 Å and 2 Zr at 2.11 to 2.16 Å", "spin_on_each_atom": {"HSE06": 0.108, "DD-PBE0": 0.11, "r²SCAN": 0.114, "PBEsol": 0.123}, "spin_in_its_sphere_in_HSE06": {"s": 0.001, "p": 0.059}, "isotropic_a_MHz": {"HSE06": -1.32, "DD-PBE0": -1.13, "r²SCAN": -6.47, "PBEsol": 0.55}, "core's_part_of_a_in_HSE06_MHz": 5.35, "axial_b_MHz": {"HSE06": -5.51, "DD-PBE0": -5.53, "r²SCAN": -5.24, "PBEsol": -5.33}, "principal_values_in_HSE06_MHz": [-12.4, 8.21, 0.17], "axis_of_b_in_HSE06": "-0.45 0.60 0.66", "quadrupole_coupling_eQVzz/h_MHz": {"HSE06": -4.68, "DD-PBE0": -4.59, "r²SCAN": -4.48, "PBEsol": -4.13}, "η_in_HSE06": 0.09}, {"nucleus": "¹⁷O", "count": 1, "place_Å": "1.50 -1.09 -0.91", "from_the_nearest_atom_with_the_most_spin_Å": 2.06, "neighbours": "1 Re at 2.06 Å and 3 Zr at 2.18 to 2.31 Å", "spin_on_each_atom": {"HSE06": 0.056, "DD-PBE0": 0.058, "r²SCAN": 0.061, "PBEsol": 0.067}, "spin_in_its_sphere_in_HSE06": {"p": 0.022}, "isotropic_a_MHz": {"HSE06": -1.84, "DD-PBE0": -1.85, "r²SCAN": -5.2, "PBEsol": -1.18}, "core's_part_of_a_in_HSE06_MHz": 2.08, "axial_b_MHz": {"HSE06": -3.4, "DD-PBE0": -3.39, "r²SCAN": -3.25, "PBEsol": -3.34}, "principal_values_in_HSE06_MHz": [-8.65, 4.42, -1.3], "quadrupole_coupling_eQVzz/h_MHz": {"HSE06": -3.82, "DD-PBE0": -3.77, "r²SCAN": -3.8, "PBEsol": -3.49}, "η_in_HSE06": 0.21}, {"nucleus": "⁹¹Zr", "count": 1, "place_Å": "-0.46 -2.15 2.65", "from_the_nearest_atom_with_the_most_spin_Å": 3.44, "neighbours": "7 O at 2.04 to 2.28 Å", "spin_on_each_atom": {"HSE06": 0.005, "DD-PBE0": 0.006, "r²SCAN": 0.007, "PBEsol": 0.01}, "spin_in_its_sphere_in_HSE06": {"s": 0.002, "p": 0.001, "d": 0.003}, "isotropic_a_MHz": {"HSE06": -6.45, "DD-PBE0": -6.55, "r²SCAN": -5.89, "PBEsol": -7.17}, "axial_b_MHz": {"HSE06": -0.69, "DD-PBE0": -0.7, "r²SCAN": -0.68, "PBEsol": -0.82}, "principal_values_in_HSE06_MHz": [-7.83, -6.06, -5.46], "axis_of_b_in_HSE06": "-0.04 -0.58 0.82", "quadrupole_coupling_eQVzz/h_MHz": {"HSE06": -24.2, "DD-PBE0": -24.1, "r²SCAN": -23.9, "PBEsol": -23.5}, "η_in_HSE06": 0.14}, {"nucleus": "¹⁷O", "count": 1, "place_Å": "0.60 1.43 1.39", "from_the_nearest_atom_with_the_most_spin_Å": 2.09, "neighbours": "1 Re at 2.09 Å and 3 Zr at 2.20 to 2.33 Å", "spin_on_each_atom": {"HSE06": 0.063, "DD-PBE0": 0.065, "r²SCAN": 0.068, "PBEsol": 0.074}, "spin_in_its_sphere_in_HSE06": {"p": 0.027}, "isotropic_a_MHz": {"HSE06": -1.62, "DD-PBE0": -1.59, "r²SCAN": -5.32, "PBEsol": -0.76}, "core's_part_of_a_in_HSE06_MHz": 2.5, "axial_b_MHz": {"HSE06": 3.18, "DD-PBE0": 3.14, "r²SCAN": 2.89, "PBEsol": 2.97}, "principal_values_in_HSE06_MHz": [-7.69, 4.74, -1.91], "quadrupole_coupling_eQVzz/h_MHz": {"HSE06": -3.75, "DD-PBE0": -3.69, "r²SCAN": -3.63, "PBEsol": -3.39}, "η_in_HSE06": 0.33}, {"nucleus": "¹⁷O", "count": 1, "place_Å": "-0.76 -0.67 -1.74", "from_the_nearest_atom_with_the_most_spin_Å": 2.01, "neighbours": "1 Re at 2.01 Å and 2 Zr at 2.10 to 2.11 Å", "spin_on_each_atom": {"HSE06": 0.042, "DD-PBE0": 0.044, "r²SCAN": 0.046, "PBEsol": 0.049}, "spin_in_its_sphere_in_HSE06": {"s": 0.001, "p": 0.016}, "isotropic_a_MHz": {"HSE06": -2.43, "DD-PBE0": -2.45, "r²SCAN": -5.08, "PBEsol": -1.96}, "core's_part_of_a_in_HSE06_MHz": 1.49, "axial_b_MHz": {"HSE06": -2.61, "DD-PBE0": -2.58, "r²SCAN": -2.31, "PBEsol": -2.35}, "principal_values_in_HSE06_MHz": [-7.64, 1.96, -1.61], "axis_of_b_in_HSE06": "0.74 0.62 -0.25", "quadrupole_coupling_eQVzz/h_MHz": {"HSE06": -3.74, "DD-PBE0": -3.67, "r²SCAN": -3.57, "PBEsol": -3.33}, "η_in_HSE06": 0.48}, {"nucleus": "⁹¹Zr", "count": 1, "place_Å": "2.67 0.44 -2.18", "from_the_nearest_atom_with_the_most_spin_Å": 3.47, "neighbours": "7 O at 2.04 to 2.31 Å", "spin_on_each_atom": {"HSE06": 0.004, "DD-PBE0": 0.005, "r²SCAN": 0.006, "PBEsol": 0.008}, "spin_in_its_sphere_in_HSE06": {"s": 0.002, "d": 0.002}, "isotropic_a_MHz": {"HSE06": -5.55, "DD-PBE0": -5.57, "r²SCAN": -5.11, "PBEsol": -6.56}, "axial_b_MHz": {"HSE06": -0.55, "DD-PBE0": -0.56, "r²SCAN": -0.53, "PBEsol": -0.61}, "principal_values_in_HSE06_MHz": [-6.65, -5.23, -4.76], "axis_of_b_in_HSE06": "0.77 0.20 -0.61", "quadrupole_coupling_eQVzz/h_MHz": {"HSE06": -25.9, "DD-PBE0": -25.9, "r²SCAN": -25.8, "PBEsol": -25.7}, "η_in_HSE06": 0.6}], "agreement_between_methods": {"about": "Each is against HSE06. The overlap is 1 − Σ|s − s′|/Σ(|s| + |s′|) over all atoms, and is 1 where their spins are the same. The counts and the mean are over the shells above that have a principal value of 5 MHz or more in HSE06, and the mean is of the changes' sizes, in the principal value whose axis lies nearest to that of HSE06's largest. DD-PBE0 has nearly HSE06's share of exact exchange in this host, so their agreement is little test.", "DD-PBE0": {"overlap_of_the_atoms'_spins": 0.99, "shells_with_the_same_sign_of_a": "7 of 7", "same_strongest_shell": true, "mean_change_in_the_largest_principal_value_percent": 1}, "r²SCAN": {"overlap_of_the_atoms'_spins": 0.97, "shells_with_the_same_sign_of_a": "7 of 7", "same_strongest_shell": false, "mean_change_in_the_largest_principal_value_percent": 26}, "PBEsol": {"overlap_of_the_atoms'_spins": 0.93, "shells_with_the_same_sign_of_a": "6 of 7", "same_strongest_shell": true, "mean_change_in_the_largest_principal_value_percent": 14}}, "host_crystal": {"space_group": "P2_1/c", "primitive_cell_Å": ["5.1534 0.0000 -0.0098", "0.0000 5.2249 0.0000", "-0.8617 0.0000 5.2606"], "supercell_matrix": [[-1, -2, -1], [1, -2, 1], [-2, 1, 1]], "nearest_image_Å": 12.5}, "run_times": ["a rough start in PBEsol or PBEsol+U, an HSE06 relaxation, and the couplings in HSE06 and then in the three other methods, in VASP (144 atoms): 53,572 s on 16 vCPUs (Intel Xeon)."]}